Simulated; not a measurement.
{"formula": "La3Ir2In4", "space_group": "P-6", "property": "Mössbauer parameters", "of": {"nucleus": "193Ir"}, "method": {"name": "r²SCAN", "program": "dft", "known_error": "These runs use's own PAW data, which differ from the ground state's."}, "notes": ["Spin–orbit coupling is left out, which can move the gradients at and beside Ir and In. In our tests it moved some heavy elements' by next to nothing, and Bi's in Bi₂Se₃ by over half."], "structure": {"cell": {"a": 7.912, "c": 4.144}, "sites": [["La", "3j", 0.0323, 0.4195, 0], ["Ir", "1a", 0, 0, 0], ["Ir", "1d", "1/3", "2/3", 0.5], ["In", "1f", "2/3", "1/3", 0.5], ["In", "3k", -0.0008, 0.7587, 0.5]], "relaxed_in": "r²SCAN", "starting_structure": "a guess, made by putting other elements into another crystal's structure, and relaxing or resizing it with learned potentials"}, "values": {"sites": {"Ir1": {"isomer_shift_mm_per_s": 0.25, "quadrupole_splitting_mm_per_s": 1.82, "Vzz_1e21_V_per_m2": 11.8, "asymmetry": 0, "Vzz_axis": "along c"}, "Ir2": {"isomer_shift_mm_per_s": 1.76, "quadrupole_splitting_mm_per_s": 7.67, "Vzz_1e21_V_per_m2": 49.7, "asymmetry": 0, "Vzz_axis": "along c"}}, "mean_isomer_shift_mm_per_s": 1.0}, "ground_state": {"method": "r²SCAN", "program": "dft", "energy_above_hull_meV_per_atom": 1, "magnetic_order": "none"}, "notes_on_the_results": {"notes": ["The parameters are for atoms at rest. Velocities are for the γ ray of 73 keV. The splitting has the sign of eQVzz, for the ground level's tabulated quadrupole moment Q of +751 mb (Stone, IAEA, INDC(NDS)-0833, 2021). A site's number counts its element's sites in the structure's order.", "By Löwdin's projections in the DFT code, Ir1's d orbitals hold 8.15 electrons, and dxy + dx²−y² − (dxz + dyz)/2 − dz² is +0.06, with z along the axis of Vzz; Ir2's d orbitals hold 8.12 electrons, and dxy + dx²−y² − (dxz + dyz)/2 − dz² is +0.01, with z along the axis of Vzz. These counts move charge from anions to cations, so they compare only between sites with like neighbours, and to about 0.03 electron. A positive imbalance makes Vzz more positive, but uneven p orbitals, which aren't counted, often outweigh it.", "The isomer shift is against Ir metal, from the density at the nucleus by a straight line that is fitted to the measured shifts of 7 sites. So few sites make the known error itself unsure, and five of them are complex ions, which we calculated in salts of our own choice."]}, "run_times": {"this_property": ["r²SCAN single point with electric field gradients (9 atoms, 2,160 k-points): 8.0 min on 4 vCPUs (Intel Xeon).", "r²SCAN single point with electric field gradients on a coarser k-mesh as a check (9 atoms, 960 k-points): 82 s on 4 vCPUs (Intel Xeon).", "r²SCAN single point (9 atoms, 588 k-points): 48 s on 4 vCPUs (AMD EPYC).", "Together these used 41 vCPU-minutes."]}}